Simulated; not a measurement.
{"guest": "Pt", "face": "IrAl(110)", "about": "Pt in place of Ir, from the face inwards. That bears on whether it gathers at the face of a growing film of IrAl, or is buried in it. The face was cut from the crystal with a = 3.01 Å, with Al and Ir outermost.", "method": "Plane-wave PAW DFT in VASP 6.6.1, with its usual datasets at 450 eV. rev-vdW-DF2 made the structures, from the proposals of the learned potential PET-MAD. RPBE, BEEF-vdW and r²SCAN+rVV10 are single points on those, with all lengths scaled to each one's own lattice. The face is an ideal one, in a small cell with no other defect, and energies are electronic unless they say otherwise. The slab is Al24Ir24, 10.8 Å thick with its lowest 16 atoms held, in a cell of 0.51 nm² by 24.1 Å. Its k-mesh is 3×3 for structures and 5×5 for energies, which are extrapolated from a Gaussian smearing of 0.2 eV, and have a dipole correction. The slab's runs have no spin, and each state was tested for a magnet from one start in rev-vdW-DF2. Against rev-vdW-DF2's, lengths are +0.8% in RPBE, +0.5% in BEEF-vdW, -0.5% in r²SCAN+rVV10. The guest is counted from solid Pt, and the atom that it replaces from solid Ir, which needn't be in equilibrium with this compound.", "search": "One Ir atom was replaced in each of 3 of its planes. At each site, PET-MAD relaxed 32 starts up to 1.5 Å off the site, and DFT the lowest one or two that stayed within 2.4 Å of it and left the other atoms on theirs. Any structure in which whole planes of the film had slid was set aside, even if lower, since these values are for the unfaulted film. The guest may be lower between the atoms, on top of the face, or where a neighbour has filled the site, none of which is sought here, and nor is any barrier.", "known_errors": ["Our check against measurements, mostly quoted ones, had only lone atoms in pure metals, with no halogen and only two on a lattice site. It added the interstitials' zero-point energies. For the deepest H's energy against the enthalpy of solution in the bulk, in 14 cases (H), rev-vdW-DF2 was off by a mean 0.11 eV (24% of their mean size), and by 21% in the changes between them, which met our mark. The first figure is 42% in RPBE, 52% in BEEF-vdW and 23% in r²SCAN+rVV10. For the face's state against the deepest, beside the enthalpy of segregation, in 15 cases (C, S, Si and H), rev-vdW-DF2 was off by a mean 0.29 eV (23% of their mean size), and by 56% in the changes between them, which missed our mark. The first figure is 25% in RPBE, 25% in BEEF-vdW and 30% in r²SCAN+rVV10. Those on a lattice site were off by 0.70 eV (50%) and 0.75 eV (79%), against measurements that we had marked beforehand as weak.", "In random samples, the differences between a case's states and tops moved by a mean 0.01 eV (1% of their mean size) and at most 0.10 eV, in 174 cases, with two more k-points each way in rev-vdW-DF2. Lone atoms' formation energies then moved by a mean 0.01 eV (1% of their mean size) and at most 0.14 eV, in 171 cases. The Bader charges' grid wasn't tested.", "Our DFT code, a second code with its own datasets, differed on the energies between states and tops by a mean 0.02 eV (1% of their mean size) and at most 0.14 eV, in 122 cases, and in r²SCAN+rVV10 by a mean 0.02 eV (1% of their mean size) and at most 0.15 eV, in 122 cases. It didn't repeat the formation energies.", "On lattice sites, a larger slab moved those differences in rev-vdW-DF2 by a mean 0.11 eV (13% of their mean size) and at most 0.53 eV, in 18 cases, and the formation energies by a mean 0.09 eV (5% of their mean size) and at most 0.59 eV, in 20 cases.", "Between the atoms, a larger slab moved those differences in rev-vdW-DF2 by a mean 0.08 eV (4% of their mean size) and at most 0.37 eV, in 9 cases, and the formation energies by a mean 0.05 eV (4% of their mean size) and at most 0.20 eV, in 9 cases.", "With three times the starts, on the same potential, 1 of 119 states and 1 of 15 tops were new or over 0.05 eV lower."], "sites": [{"site_under_the_outermost_atoms_Å": 0.3, "the_guest_lies": "in the site", "formation_energy_eV": {"rev-vdW-DF2": -0.66, "RPBE": -0.63, "BEEF-vdW": -0.57, "r²SCAN+rVV10": -0.64, "range": "0.09 eV, 14% of their mean size", "signs": "agree"}, "energy_over_that_at_4.4_Å_eV": {"rev-vdW-DF2": -0.84, "RPBE": -0.81, "BEEF-vdW": -0.83, "r²SCAN+rVV10": -0.94, "range": "0.13 eV, 15% of their mean size", "signs": "agree"}, "in_rev-vdW-DF2": {"move_off_the_site_Å": 0.05, "height_over_the_clean_face's_outermost_atoms_Å": -0.2, "nearest_neighbours_Å": {"Al": [2.54, 2.54, 2.64, 2.64, 2.64, 2.64], "Ir": [2.98, 2.98, 3.0, 3.01]}, "bader_charge_e": -1.88, "largest_move_of_a_film_atom_Å": 0.03, "it_and_its_neighbours_Å": "Pt 0.00 0.00 -0.20; Al -1.23 0.87 -2.25; Al 1.23 -0.87 -2.25; Al 0.00 -2.63 0.02; Al -2.48 -0.88 0.02; Al 2.48 0.88 0.01; Al 0.00 2.63 0.01; Ir 2.44 -1.72 -0.24; Ir -2.43 1.72 -0.24; Ir -1.22 -1.73 -2.33; Ir 1.23 1.73 -2.33"}}, {"site_under_the_outermost_atoms_Å": 2.3, "the_guest_lies": "in the site", "formation_energy_eV": {"rev-vdW-DF2": -0.16, "RPBE": -0.13, "BEEF-vdW": -0.06, "r²SCAN+rVV10": -0.07, "range": "0.10 eV, 95% of their mean size", "signs": "agree"}, "energy_over_that_at_4.4_Å_eV": {"rev-vdW-DF2": -0.34, "RPBE": -0.32, "BEEF-vdW": -0.32, "r²SCAN+rVV10": -0.37, "range": "0.05 eV, 15% of their mean size", "signs": "agree"}, "in_rev-vdW-DF2": {"move_off_the_site_Å": 0.02, "height_over_the_clean_face's_outermost_atoms_Å": -2.32, "nearest_neighbours_Å": {"Al": [2.58, 2.58, 2.63, 2.63, 2.63, 2.63, 2.85, 2.85], "Ir": [2.97, 2.98, 2.98, 2.98, 2.99, 2.99]}, "bader_charge_e": -1.67, "largest_move_of_a_film_atom_Å": 0.09, "it_and_its_neighbours_Å": "Pt 0.00 0.00 -2.32; Al 1.23 -0.88 -4.41; Al -1.24 0.87 -4.41; Al 0.01 2.63 -2.23; Al 2.48 0.88 -2.23; Al -0.01 -2.63 -2.23; Al -2.48 -0.88 -2.23; Al -1.24 0.88 0.08; Al 1.24 -0.87 0.09; Ir -1.23 -1.73 -0.24; Ir 1.23 1.74 -0.24; Ir 1.23 1.73 -4.42; Ir -1.23 -1.74 -4.42; Ir -2.44 1.72 -2.33; Ir 2.44 -1.72 -2.33"}}, {"site_under_the_outermost_atoms_Å": 4.4, "the_guest_lies": "in the site", "formation_energy_eV": {"rev-vdW-DF2": 0.18, "RPBE": 0.19, "BEEF-vdW": 0.26, "r²SCAN+rVV10": 0.3, "range": "0.12 eV, 52% of their mean size", "signs": "agree"}, "in_rev-vdW-DF2": {"move_off_the_site_Å": 0.02, "height_over_the_clean_face's_outermost_atoms_Å": -4.41, "nearest_neighbours_Å": {"Al": [2.63, 2.63, 2.63, 2.63, 2.63, 2.63, 2.68, 2.68], "Ir": [2.97, 2.98, 2.99, 2.99, 2.99, 2.99]}, "bader_charge_e": -1.79, "largest_move_of_a_film_atom_Å": 0.05, "it_and_its_neighbours_Å": "Pt 0.00 0.00 -4.41; Al 0.00 2.63 -4.38; Al 2.48 0.88 -4.38; Al 0.00 -2.63 -4.38; Al -2.48 -0.88 -4.38; Al 1.24 -0.88 -6.56; Al -1.24 0.87 -6.56; Al -1.24 0.88 -2.20; Al 1.24 -0.88 -2.20; Ir -1.22 -1.73 -2.33; Ir 1.23 1.74 -2.33; Ir 1.22 1.73 -6.52; Ir -2.44 1.73 -4.42; Ir 2.44 -1.73 -4.42; Ir -1.23 -1.74 -6.52"}}], "run_times": ["rev-vdW-DF2 single points on a crystal at several volumes in VASP, 3 runs (1 to 2 atoms): 353 to 395 s each on 16 vCPUs (AMD EPYC, Intel Xeon).", "RPBE single points on a crystal at several volumes in VASP, 3 runs (1 to 2 atoms): 21 to 35 s each on 16 vCPUs (AMD EPYC).", "BEEF-vdW single points on a crystal at several volumes in VASP, 3 runs (1 to 2 atoms): 226 to 467 s each on 16 vCPUs (AMD EPYC, Intel Xeon).", "r²SCAN+rVV10 single points on a crystal at several volumes in VASP, 3 runs (1 to 2 atoms): 80 to 132 s each on 16 vCPUs (AMD EPYC).", "a search with the learned potential PET-MAD, 4 runs (48 atoms): 40 to 47 s each on 16 vCPUs (AMD EPYC).", "rev-vdW-DF2 relaxation of a slab in VASP, with the learned potential PET-MAD choosing the steps, 5 runs (48 atoms): 325 to 588 s each on 16 vCPUs (AMD EPYC).", "rev-vdW-DF2 single point on a slab in VASP, with Bader's charges by critic2, 4 runs (48 atoms): 215 to 352 s each on 16 vCPUs (AMD EPYC).", "RPBE, BEEF-vdW and r²SCAN+rVV10 single points on a slab in VASP, 4 runs (48 atoms): 1,337 to 1,818 s each on 16 vCPUs (AMD EPYC, Intel Xeon).", "rev-vdW-DF2 test for spin in VASP, 4 runs (48 atoms): 572 to 716 s each on 16 vCPUs (AMD EPYC)."]}